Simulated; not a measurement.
{"subject": "a clean grain boundary", "material": "Al (fcc)", "boundary": "Σ73 (981)[-111] symmetric tilt boundary", "method": "Plane-wave PAW DFT in our DFT code, at 0 K, without vibrations or spin–orbit coupling. The cell is a periodic bicrystal of 172 atoms, with two equivalent boundaries about 14 Å apart. r²SCAN relaxed its atoms (to 0.01 eV/Å, from a shaken start in place of the program's test for saddles) and its third vector, with the other two held at r²SCAN's bulk lattice. The boundary's energy is the bicrystal's excess over the perfect crystal, on the same k-points in the plane. The work of separation is the energy to part one boundary into two faces in the same repeat, so it has no plastic work and no larger reconstruction. The faces are as the cut leaves them, and may keep part of the boundary. r²SCAN relaxed the faces on a coarser mesh, and their energy is on the bicrystal's. The values in PBEsol and RPBE are single points on r²SCAN's structures, scaled evenly to each method's own bulk volume. The bicrystal's mesh has 36 k-points, a Gaussian smearing of 0.15 eV is extrapolated to none, and the smooth cutoff's middle is 450 eV in r²SCAN, 450 eV in PBEsol and 450 eV in RPBE. The search for lower electronic states was on for these energies.", "search": "Potentials only proposed the structures. 11,478 trials, many with annealing, varied the grains' slide and the boundary's number of atoms, in one coincidence cell alone. Most ran on the learned potential NEP89, and the learned potential PET-MAD ranked the best. The first two searches, which were independent, ended on the same energy. r²SCAN relaxed 5 candidates, and this is the lowest that ended soundly, or the simplest within 0.003 J/m² plus 0.7% of it. The cut is the weakest that the potential found among 123 flat and wavy ones, with the two weakest compared in r²SCAN.", "lab_check": "This sort missed its lab check, of clean boundaries in metals. The median of three of our higher-energy boundaries stood for a polycrystal. The energies were measured hot, and ours are at 0 K. Works of separation are unchecked.", "our_tests": "These are of samples from all our crystals. Of 62 boundaries searched again, about three times as long and from other seeds, 4 fell by 3 to 5% in energy and no other by over 1%. In 30, grains 1.7 times as thick changed the energy by 1.3% on average (at most 6.5%), and the excess volume by 0.03 Å (10% of its mean). Relaxing 13 again, with no symmetry and the program's own tolerances and test for saddles, left 12 within 0.5%, while one grain of the other transformed. On six, VASP's r²SCAN was within 3% of our DFT code's in the work of separation, and in the energy within 4%, or 0.003 J/m² for a twin of 0.02.", "doubts": ["Some of these results are doubtful; see the notes after them."], "geometry": {"relation": "The upper grain is the lower one turned by 180° about the boundary's normal.", "disorientation_deg": 11.6, "lower_grain's_directions": {"x": "[-111]", "y": "[7 -10 17]"}, "r²SCAN_lattice_constants_A": [3.995, 3.995, 3.995], "in_series": ["symmetric tilt about [-111], at 11.6° (the tilt angle, which is 0° on (110))"]}, "boundary_energy_J_m2": {"r²SCAN": 0.439, "PBEsol": 0.357, "RPBE": 0.318}, "work_of_separation_J_m2": {"r²SCAN": 1.81, "PBEsol": 1.98, "RPBE": 1.52}, "agreement": "The methods agree on the sign of the boundary's energy, and span 28% of r²SCAN's value. The methods agree on the sign of the work of separation, and span 25% of r²SCAN's value.", "r²SCAN_plain_faces": {"about": "r²SCAN relaxed the perfect crystal's slab, 14 Å thick or more and in its smallest repeat, at the flat cut on this plane that the potential found weakest. Where the grains' planes differ, it's the mean of their two slabs. The work to those faces is the work of that cleaving less the boundary's energy.", "work_of_cleaving_the_perfect_crystal_J_m2": 2.22, "work_of_separation_to_those_faces_J_m2": 1.79}, "r²SCAN_form": {"about": "A bond joins atoms within 3.41 Å. An atom is disturbed if its nearest shells, of twelve or more atoms, lie, as a root mean square, over a tenth of the shortest bond from their places in either grain. A hole's radius is the distance from its middle to the nearest nucleus. Counts are for one boundary.", "excess_volume_A3_per_A2": 0.24, "repeat_in_coincidence_cells": 1, "repeat's_area_A2": 96.4, "the_boundary's_plane_is": "a mirror", "disturbed_atoms_per_nm2": 15.6, "net_bonds_missing_per_nm2": 5.2, "bonds_cut_in_separation_per_nm2": 50.8, "shortest_distances_A": {"bicrystal": {"Al–Al": 2.57}, "bulk": {"Al–Al": 2.82}}, "roomiest_hole's_radius_A": {"bicrystal": 2.17, "bulk": 2.0}}, "r²SCAN_sites": {"about": "The 12 most disturbed of the boundary's unlike sites, and then the bulk's.", "columns": ["element", "height_over_the_boundary_A", "in_each_repeat", "bonds", "shortest_bond_A", "mean_bond_A", "voronoi_volume_A3"], "rows": [["Al", 0.0, 1, 11, 2.57, 2.84, 16.3], ["Al", 0.0, 1, 11, 2.73, 2.96, 19.0], ["Al", 1.31, 2, 11, 2.62, 2.78, 15.7], ["Al", 0.0, 1, 11, 2.7, 2.77, 15.6], ["Al", 2.57, 2, 10, 2.57, 2.76, 16.2], ["Al", 0.0, 1, 11, 2.67, 2.9, 17.8], ["Al", 1.68, 2, 13, 2.69, 2.98, 17.5], ["Al", 2.7, 2, 11, 2.7, 2.78, 15.9], ["Al", 3.33, 2, 12, 2.74, 2.93, 17.6], ["Al", 0.0, 1, 12, 2.82, 2.89, 17.0], ["Al", 3.95, 2, 12, 2.65, 2.83, 15.7], ["Al", 0.0, 1, 12, 2.82, 2.86, 16.6], ["Al", "bulk", null, 12, 2.82, 2.82, 15.9]]}, "r²SCAN_other_forms": [{"repeat_in_coincidence_cells": 1, "boundary_energy_J_m2": 0.45, "excess_volume_A3_per_A2": 0.29}], "r²SCAN_structure": {"about": "The relaxed bicrystal, in Cartesian Å. One boundary lies at z = 14.46, and the other at about 0.", "cell": [[6.919, 0.0, 0.0], [-2.306, 13.934, 0.0], [0.0, 0.0, 28.917]], "atoms": ["Al 2.30 1.35 0.00", "Al 2.30 13.64 0.00", "Al 4.63 12.02 0.00", "Al -0.02 2.97 0.00", "Al 4.50 4.47 0.00", "Al 2.03 6.05 0.00", "Al 0.04 10.39 0.00", "Al 2.39 8.75 0.00", "Al 4.68 7.13 0.00", "Al 0.12 7.90 1.31", "Al 4.66 9.55 1.37", "Al 2.33 11.18 1.40", "Al 0.01 12.80 1.42", "Al 0.00 0.49 1.45", "Al 4.60 2.11 1.50", "Al 2.26 3.73 1.58", "Al -0.15 5.25 1.68", "Al 4.66 7.03 2.57", "Al 2.37 8.65 2.70", "Al 0.03 10.29 2.77", "Al 4.63 11.92 2.83", "Al 2.31 13.53 2.88", "Al 2.30 1.22 2.93", "Al -0.02 2.81 3.03", "Al 4.55 4.39 3.18", "Al 2.21 6.00 3.33", "Al 0.05 7.71 3.95", "Al 4.65 9.36 4.12", "Al 2.33 10.99 4.20", "Al 0.01 12.61 4.28", "Al 0.00 0.29 4.35", "Al 4.60 1.88 4.44", "Al 2.28 3.49 4.57", "Al -0.05 5.09 4.72", "Al 4.61 6.75 5.17", "Al 2.35 8.41 5.42", "Al 0.03 10.04 5.55", "Al 4.63 11.67 5.66", "Al 2.31 13.28 5.75", "Al 2.30 0.95 5.84", "Al -0.02 2.55 5.94", "Al 4.58 4.16 6.09", "Al 2.26 5.78 6.25", "Al 0.02 7.45 6.62", "Al 4.64 9.09 6.89", "Al 2.33 10.71 7.02", "Al 0.01 12.33 7.13", "Al 0.00 0.00 7.23", "Al 4.60 1.60 7.33", "Al 2.28 3.22 7.43", "Al -0.03 4.84 7.57", "Al 4.59 6.49 7.84", "Al 2.35 8.16 8.21", "Al 0.03 9.78 8.37", "Al 4.63 11.38 8.51", "Al 2.31 12.98 8.62", "Al 2.30 0.66 8.71", "Al -0.02 2.27 8.80", "Al 4.59 3.89 8.91", "Al 2.27 5.53 9.04", "Al 0.01 7.19 9.29", "Al 4.66 8.85 9.74", "Al 2.34 10.44 9.89", "Al 0.02 12.05 10.02", "Al 4.61 13.65 10.11", "Al 4.60 1.32 10.18", "Al 2.28 2.95 10.26", "Al -0.04 4.57 10.34", "Al 4.56 6.22 10.51", "Al 2.40 7.94 11.12", "Al 0.06 9.54 11.27", "Al 4.63 11.12 11.43", "Al 2.31 12.72 11.53", "Al 2.30 0.40 11.58", "Al -0.02 2.02 11.63", "Al 4.58 3.65 11.69", "Al 2.24 5.28 11.76", "Al -0.05 6.91 11.89", "Al 4.76 8.68 12.78", "Al 2.35 10.20 12.87", "Al 0.01 11.83 12.96", "Al 4.62 13.44 13.01", "Al 4.61 1.13 13.04", "Al 2.28 2.76 13.06", "Al -0.05 4.38 13.09", "Al 4.50 6.03 13.15", "Al 4.58 3.54 14.46", "Al 2.32 12.58 14.46", "Al 2.31 0.29 14.46", "Al -0.01 1.92 14.46", "Al 4.63 10.97 14.46", "Al 0.11 9.46 14.46", "Al 2.59 7.89 14.46", "Al 2.23 5.18 14.46", "Al -0.07 6.80 14.46", "Al 4.50 6.03 15.77", "Al -0.05 4.38 15.83", "Al 2.28 2.76 15.86", "Al 4.61 1.13 15.88", "Al 4.62 13.44 15.91", "Al 0.01 11.83 15.96", "Al 2.35 10.20 16.04", "Al 4.76 8.68 16.14", "Al -0.05 6.91 17.02", "Al 2.24 5.28 17.15", "Al 4.58 3.65 17.23", "Al -0.02 2.02 17.29", "Al 2.30 0.40 17.33", "Al 2.31 12.72 17.39", "Al 4.63 11.12 17.49", "Al 0.06 9.54 17.64", "Al 2.40 7.94 17.79", "Al 4.56 6.22 18.41", "Al -0.04 4.57 18.58", "Al 2.28 2.95 18.66", "Al 4.60 1.32 18.73", "Al 4.61 13.65 18.81", "Al 0.02 12.05 18.90", "Al 2.34 10.44 19.02", "Al 4.66 8.85 19.18", "Al 0.01 7.19 19.63", "Al 2.27 5.53 19.88", "Al 4.59 3.89 20.01", "Al -0.02 2.27 20.12", "Al 2.30 0.66 20.21", "Al 2.31 12.98 20.30", "Al 4.63 11.38 20.40", "Al 0.03 9.78 20.55", "Al 2.35 8.16 20.71", "Al 4.59 6.49 21.08", "Al -0.03 4.84 21.35", "Al 2.28 3.22 21.48", "Al 4.60 1.60 21.59", "Al 0.00 0.00 21.69", "Al 0.01 12.33 21.78", "Al 2.33 10.71 21.89", "Al 4.64 9.09 22.03", "Al 0.02 7.45 22.30", "Al 2.26 5.78 22.67", "Al 4.58 4.16 22.83", "Al -0.02 2.55 22.97", "Al 2.30 0.95 23.08", "Al 2.31 13.28 23.17", "Al 4.63 11.67 23.25", "Al 0.03 10.04 23.37", "Al 2.35 8.41 23.50", "Al 4.61 6.75 23.75", "Al -0.05 5.09 24.20", "Al 2.28 3.49 24.35", "Al 4.60 1.88 24.47", "Al 0.00 0.29 24.57", "Al 0.01 12.61 24.64", "Al 2.33 10.99 24.71", "Al 4.65 9.36 24.80", "Al 0.05 7.71 24.97", "Al 2.21 6.00 25.58", "Al 4.55 4.39 25.73", "Al -0.02 2.81 25.89", "Al 2.30 1.22 25.98", "Al 2.31 13.53 26.04", "Al 4.63 11.92 26.09", "Al 0.03 10.29 26.15", "Al 2.37 8.65 26.22", "Al 4.66 7.03 26.35", "Al -0.15 5.25 27.23", "Al 2.26 3.73 27.33", "Al 4.60 2.11 27.42", "Al 0.00 0.49 27.47", "Al 0.01 12.80 27.49", "Al 2.33 11.18 27.52", "Al 4.66 9.55 27.55", "Al 0.12 7.90 27.61"]}, "notes_on_the_results": {"doubts": ["Few or none of the search's random starts led straight to this form, so a lower one may well exist.", "A lower candidate was set aside, since its grains had distorted to their middles or its relaxation hadn't ended.", "With all its atoms free, the cleaved cell's thin grains or its second boundary changed, and r²SCAN's work of separation was 1.41 J/m². So the half of it around that boundary was held, which can leave the work a few per cent high.", "On the final mesh the cleaved cell has a force of 0.3 eV/Å left, counting its held atoms.", "The grains are distorted even in their middles (an atom's neighbours lie up to 0.18 Å from their places), so the two boundaries interact. ", "Its other forms may differ from it only in their grains' thickness."]}, "run_times": ["search for the boundary's low forms, on the learned potential NEP89 (in LAMMPS) and the learned potential PET-MAD, 4 runs: 1,645 to 2,195 s each on 16 vCPUs (AMD EPYC).", "r²SCAN relaxation of the bulk, in our DFT code (1 atoms): 8 s on 16 vCPUs (AMD EPYC).", "r²SCAN relaxation of one form of the boundary, with single points of it and of the perfect crystal, in our DFT code, 5 runs (168 to 172 atoms): 133 to 318 s each on 32 vCPUs (AMD EPYC, AMD EPYC 9755, Intel Xeon).", "r²SCAN single points of the bicrystal and the perfect crystal, in our DFT code, 2 runs (168 to 172 atoms): 145 to 209 s each on 32 vCPUs (AMD EPYC, Intel Xeon).", "search for the weakest cut, on the learned potential PET-MAD, 2 runs (172 atoms): 124 to 285 s each on 16 vCPUs (AMD EPYC, Intel Xeon).", "r²SCAN relaxation and single point of the cleaved cell, in our DFT code, 4 runs (172 atoms): 326 to 611 s each on 32 vCPUs (AMD EPYC 9755, Intel Xeon).", "PBEsol relaxation of the bulk, in our DFT code (1 atoms): 8 s on 16 vCPUs (AMD EPYC).", "PBEsol single points of the bicrystal and the perfect crystal, in our DFT code (172 atoms): 174 s on 32 vCPUs (AMD EPYC 9755).", "PBEsol single point of the cleaved cell, in our DFT code (172 atoms): 296 s on 32 vCPUs (Intel Xeon).", "RPBE relaxation of the bulk, in our DFT code (1 atoms): 9 s on 16 vCPUs (AMD EPYC).", "RPBE single points of the bicrystal and the perfect crystal, in our DFT code (172 atoms): 182 s on 32 vCPUs (Intel Xeon).", "RPBE single point of the cleaved cell, in our DFT code (172 atoms): 262 s on 32 vCPUs (AMD EPYC 9755).", "search for the perfect crystal's weakest flat cut, on the learned potential PET-MAD (85 atoms): 35 s on 8 vCPUs (AMD EPYC).", "r²SCAN relaxation and single point of the cleaved cell, in our DFT code (85 atoms): 271 s on 16 vCPUs (Intel Xeon)."]}